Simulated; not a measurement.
{"formula": "LiCaCrF6", "space_group": "P-31c", "property": "phonon spectrum", "method": {"name": "harmonic phonons by finite displacements in r²SCAN+U", "program": "The DFT code for the forces and phonopy 4.13 for the interpolation, with our own scripts for the force constants and sums", "known_error": "In our tests of r²SCAN on magnetic insulators, mostly with a U, the highest optical frequency at Γ, without any longitudinal shift, was typically 1% from the measured one and at worst 35% (17 crystals), and the entropy, which lacks the spins' part, up to 22% too low (4)."}, "notes": ["The force constants are from frozen waves at 4 distinct wavevectors, on a superlattice that is at least 10 Å across.", "The LO–TO splitting is from Born charges and ε∞ found by perturbation theory with PBEsol+U, on the crystal as relaxed in PBEsol+U, with a U of 2.8 eV on Cr, so the longitudinal modes and the highest frequency are less sure than the rest.", "The optical frequencies at Γ are without the shift of the longitudinal modes.", "The sums over the modes are given whether or not the crystal survives to each temperature, and leave out anharmonicity, thermal expansion and the spins' part.", "An instability between the calculated wavevectors could be missed, as could a weak one to a uniform strain.", "The Debye temperature is that of a Debye spectrum with the same mean frequency, and can lie far from the usual one, which rests on the sound waves.", "The dispersion's lines are in the reciprocal axes of the conventional cell, and run from Γ up to the wave that doubles the primitive cell. A point with * is interpolated, which is least sure for the lowest branches, and can make a real mode imaginary. At ζ = 0 the longitudinal modes have their shift for that direction.", "The remaining notes are on the crystal's structure and ground state.", "In our tests on five chlorides and bromides, the gap in r²SCAN with a U was up to 1.5 eV too narrow. We have tested no fluoride, whose gap may be several eV too narrow.", "r²SCAN+U can choose the wrong magnetic order, or give one to a crystal that really has none."], "caution": "The crystal's structure or ground state is in some doubt; see the notes after the results.", "structure": {"cell": {"a": 5.085, "c": 9.791}, "sites": [["Li", "2c", "1/3", "2/3", 0.25], ["Ca", "2b", 0, 0, 0], ["Cr", "2d", "2/3", "1/3", 0.25], ["F", "12i", 0.0147, 0.3633, 0.6404]], "relaxed_in": "r²SCAN+U (U = 1 eV on Cr)", "starting_structure": "a calculated one from the Materials Project"}, "values": {"has_imaginary_modes": false, "highest_frequency_cm-1": 643, "optical_frequencies_at_gamma_cm-1": [95, 95, 119, 121, 121, 131, 161, 161, 178, 178, 187, 187, 228, 231, 231, 236, 239, 248, 251, 251, 254, 257, 276, 276, 280, 280, 290, 321, 330, 334, 340, 340, 351, 351, 376, 389, 389, 392, 392, 453, 453, 455, 455, 514, 514, 521, 521, 532, 551, 564, 639], "highest_longitudinal_frequency_at_gamma_cm-1": 642, "frequencies_at_zone_boundary_cm-1": {"A": [62, 62, 62, 62, 85, 85, 140, 140, 140, 140, 176, 176, 184, 184, 184, 184, 242, 242, 244, 244, 244, 244, 249, 249, 276, 276, 276, 276, 302, 302, 320, 320, 346, 346, 346, 346, 370, 370, 390, 390, 390, 390, 454, 454, 454, 454, 518, 518, 518, 518, 557, 557, 643, 643], "M": [66, 75, 83, 97, 112, 113, 125, 132, 139, 142, 164, 176, 183, 185, 195, 199, 205, 207, 220, 223, 244, 251, 256, 268, 271, 276, 288, 291, 292, 296, 297, 299, 314, 340, 342, 349, 373, 387, 392, 395, 399, 411, 461, 462, 466, 485, 527, 532, 539, 539, 556, 558, 571, 608], "L": [81, 81, 101, 101, 111, 111, 127, 127, 140, 140, 146, 146, 189, 189, 199, 199, 213, 213, 219, 219, 248, 248, 260, 260, 277, 277, 283, 283, 291, 291, 310, 310, 320, 320, 345, 345, 386, 386, 392, 392, 405, 405, 459, 459, 482, 482, 521, 521, 536, 536, 564, 564, 588, 588]}, "dispersion_cm-1": {"(ζ, 0, 0)": {"ζ = 0": [0, 0, 0, 95, 95, 119, 121, 124, 131, 161, 161, 178, 184, 187, 193, 228, 231, 231, 236, 239, 248, 251, 254, 254, 257, 276, 276, 280, 290, 297, 321, 330, 334, 340, 340, 351, 363, 376, 389, 389, 392, 420, 453, 455, 455, 464, 514, 521, 521, 532, 551, 564, 627, 639], "ζ = 1/4*": [44, 74, 84, 100, 104, 109, 122, 134, 135, 147, 148, 158, 185, 193, 195, 205, 216, 221, 222, 227, 253, 258, 259, 265, 268, 278, 280, 283, 286, 295, 313, 314, 324, 326, 345, 349, 372, 388, 389, 395, 397, 412, 456, 457, 465, 469, 522, 526, 531, 539, 558, 564, 597, 619], "ζ = 1/2": [66, 75, 83, 97, 112, 113, 125, 132, 139, 142, 164, 176, 183, 185, 195, 199, 205, 207, 220, 223, 244, 251, 256, 268, 271, 276, 288, 291, 292, 296, 297, 299, 314, 340, 342, 349, 373, 387, 392, 395, 399, 411, 461, 462, 466, 485, 527, 532, 539, 539, 556, 558, 571, 608]}, "(ζ, ζ, 0)": {"ζ = 0": [0, 0, 0, 95, 95, 119, 121, 124, 131, 161, 161, 178, 184, 187, 193, 228, 231, 231, 236, 239, 248, 251, 254, 254, 257, 276, 276, 280, 290, 297, 321, 330, 334, 340, 340, 351, 363, 376, 389, 389, 392, 420, 453, 455, 455, 464, 514, 521, 521, 532, 551, 564, 627, 639], "ζ = 1/3*": [91, 91, 107, 107, 115, 116, 116, 122, 126, 131, 131, 145, 190, 190, 190, 200, 217, 217, 235, 235, 251, 253, 257, 257, 273, 280, 280, 280, 290, 290, 297, 297, 332, 332, 344, 344, 383, 383, 390, 401, 401, 402, 459, 462, 462, 490, 518, 518, 550, 550, 553, 569, 569, 597], "ζ = 1/2": [66, 75, 83, 97, 112, 113, 125, 132, 139, 142, 164, 176, 183, 185, 195, 199, 205, 207, 220, 223, 244, 251, 256, 268, 271, 276, 288, 291, 292, 296, 297, 299, 314, 340, 342, 349, 373, 387, 392, 395, 399, 411, 461, 462, 466, 485, 527, 532, 539, 539, 556, 558, 571, 608]}, "(0, 0, ζ)": {"ζ = 0": [0, 0, 0, 95, 95, 119, 121, 121, 150, 161, 161, 178, 178, 187, 187, 228, 231, 231, 236, 239, 248, 251, 251, 254, 257, 276, 276, 280, 280, 318, 321, 334, 340, 340, 351, 351, 357, 376, 389, 389, 392, 392, 453, 453, 455, 455, 514, 514, 521, 521, 551, 564, 639, 642], "ζ = 1/4*": [33, 33, 46, 84, 84, 110, 128, 128, 154, 154, 157, 181, 181, 186, 186, 204, 235, 235, 238, 242, 246, 250, 250, 255, 275, 276, 276, 278, 278, 319, 321, 324, 342, 342, 349, 349, 363, 374, 389, 389, 392, 392, 453, 453, 455, 455, 515, 515, 520, 520, 553, 562, 640, 642], "ζ = 1/2": [62, 62, 62, 62, 85, 85, 140, 140, 140, 140, 176, 176, 184, 184, 184, 184, 242, 242, 244, 244, 244, 244, 249, 249, 276, 276, 276, 276, 302, 302, 320, 320, 346, 346, 346, 346, 370, 370, 390, 390, 390, 390, 454, 454, 454, 454, 518, 518, 518, 518, 557, 557, 643, 643]}}, "density_of_states": {"bin_width_cm-1": 40, "percent_of_modes": [0, 3, 8, 9, 8, 9, 12, 11, 7, 8, 3, 7, 2, 8, 4, 2, 0]}, "mean_frequency_cm-1": 303, "mean_frequency_by_element_cm-1": {"Li": 361, "Ca": 224, "Cr": 345, "F": 300}, "debye_temperature_of_the_mean_frequency_K": 582, "widest_gap_cm-1": 33, "branch_groups": [{"branches": 36, "range_cm-1": [0, 351], "kinetic_energy_percent": {"F": 69, "Ca": 15}}, {"branches": 6, "range_cm-1": [357, 420], "kinetic_energy_percent": {"Li": 48, "F": 43}}, {"branches": 4, "range_cm-1": [453, 496], "kinetic_energy_percent": {"F": 93}}, {"branches": 8, "range_cm-1": [514, 643], "kinetic_energy_percent": {"F": 62, "Cr": 31}}], "zero_point_energy_meV_per_atom": 56.4, "vibrational_free_energy_meV_per_atom": {"50 K": 56, "100 K": 55, "200 K": 45, "298 K": 27, "600 K": -67, "1000 K": -249}, "vibrational_entropy_J_per_K_mol_atoms": {"50 K": 1.2, "100 K": 5.1, "200 K": 14.0, "298 K": 21.5, "600 K": 37.1, "1000 K": 49.5}, "isochoric_heat_capacity_J_per_K_mol_atoms": {"50 K": 3.0, "100 K": 8.8, "200 K": 16.9, "298 K": 20.5, "600 K": 23.7, "1000 K": 24.5}, "isochoric_specific_heat_at_298_K_J_per_g_K": 0.865, "mean_on_site_force_constant_N_per_m": {"Li": 57, "Ca": 141, "Cr": 481, "F": 125}, "rms_displacement_along_one_axis_at_298_K_Å": {"Li": 0.122, "Ca": 0.089, "Cr": 0.081, "F": 0.112}, "rms_displacement_along_one_axis_at_0_K_Å": {"Li": 0.087, "Ca": 0.048, "Cr": 0.04, "F": 0.064}, "rms_displacement_by_axis_at_298_K_Å": {"Li": {"c": 0.14, "perpendicular to c": 0.112}, "Ca": {"c": 0.081, "perpendicular to c": 0.093}, "Cr": {"c": 0.085, "perpendicular to c": 0.078}, "F": {"c": 0.117, "perpendicular to c": 0.109}}}, "ground_state": {"method": "r²SCAN+U", "program": "dft", "energy_above_hull_meV_per_atom": 0, "magnetic_order": "ferromagnetic", "kind_of_order_is_decided_in_this_method": false}, "notes_on_the_results": {"notes": ["The zone's boundary is listed only where a wave doubles the cell. The softest mode there has 59% of its kinetic energy on F, 25% on Cr and 13% on Ca, and moves the atoms mostly perpendicular to c.", "The forces are those of its calculated ferromagnetic order at 0 K.", "The remaining notes are on the crystal's structure and ground state.", "The magnetic order is undecided, since the lowest states are too close to rank with confidence.", "The gap depends on the order: in r²SCAN+U and on the same k-points, another state, with opposed spins and no net moment, has a gap that is 0.06 eV wider."]}, "run_times": {"this_property": ["r²SCAN+U single point (18 atoms, 96 k-points, spin-polarised): 25 s on 4 vCPUs (AMD EPYC).", "r²SCAN+U single point, 47 runs (spin-polarised): from 18 s (18 atoms, 96 k-points) to 51 s (36 atoms, 48 k-points) on 16 vCPUs (AMD EPYC), summing to 29 min.", "PBEsol+U single point, 2 runs (18 atoms, spin-polarised): 13 s (48 k-points) and 27 s (256 k-points) on 4 vCPUs (AMD EPYC).", "PBEsol+U relaxation (18 atoms, 48 k-points, spin-polarised, 5 steps): 18 s on 4 vCPUs (AMD EPYC).", "PBEsol+U single point with band energies, 3 runs (18 atoms, 256 k-points, spin-polarised): from 12 s (bands at 12 k-points) to 15 s (bands at 45 k-points) on 16 vCPUs (AMD EPYC), summing to 42 s.", "PBEsol+U DFPT permittivity and Born charges with their ground state (18 atoms, 48 k-points, further k-points of its own for the field's response, spin-polarised): 19 s on 16 vCPUs (AMD EPYC).", "phonopy, phonon spectrum and thermal properties from given force constants (18 atoms): 5 s on 4 vCPUs (AMD EPYC).", "phonopy, phonon density of states from given force constants (18 atoms): 3 s on 4 vCPUs (AMD EPYC).", "phonopy, phonon dispersion from given force constants (18 atoms): 2 s on 4 vCPUs (AMD EPYC).", "Together these used 8.0 vCPU-hours."]}}